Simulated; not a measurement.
{"formula": "MnTiTaO6", "space_group": "P4_2nm", "property": "piezoelectric response", "method": {"name": "r²SCAN+U (U = 1.7 eV on Mn and 1.4 eV on Ti), from the Berry phases and stresses of strained cells, the Born charges and the vibrations at Γ, at 0 K", "program": "dft", "known_error": "In our tests of r²SCAN on three crystals like wurtzite, d₃₃ was 2 to 20% from the measured one, and a soft crystal's coefficients, or those whose electrons' and atoms' parts largely cancel, can be much further off; none of those tests was on a magnet."}, "notes": ["The values leave out spin–orbit coupling.", "The remaining notes are on the crystal's structure and ground state.", "In our tests on oxides, the gap in r²SCAN with a U missed measured ones by 0.5 eV on average, and was about as often too wide as too narrow.", "r²SCAN+U can choose the wrong magnetic order, or give one to a crystal that really has none."], "values": {"largest_longitudinal_e_C_per_m2": null, "largest_longitudinal_d_pC_per_N": null, "largest_shear_d_pC_per_N": null, "size_of_hydrostatic_d_pC_per_N": null, "largest_longitudinal_g_mV_m_per_N": null, "largest_thickness_coupling_k2_percent": null, "largest_shear_thickness_coupling_k2_percent": null, "largest_clamped_film_e31f_C_per_m2": null, "largest_harvesting_figure_GPa": null, "e_C_per_m2": null, "d_pC_per_N": null}, "structure": {"cell": {"a": 4.7, "c": 8.914}, "sites": [["Mn", "2a", 0, 0, 0], ["Ti", "2a", 0, 0, 0.3334], ["Ta", "2a", 0, 0, 0.6651], ["O", "4c", 0.1872, 0.1872, 0.4961], ["O", "4c", 0.1947, 0.1947, 0.1652], ["O", "4c", 0.1962, 0.1962, 0.8322]], "relaxed_in": "r²SCAN+U (U = 1.7 eV on Mn and 1.4 eV on Ti)", "starting_structure": "a calculated one from the Alexandria database"}, "ground_state": {"method": "r²SCAN+U", "program": "dft", "energy_above_hull_meV_per_atom": 15, "magnetic_order": "antiferromagnetic"}, "notes_on_the_results": {"notes": ["No reliable coefficients were found. A vibration at Γ is imaginary, at 71i cm⁻¹, so in r²SCAN+U the crystal would distort, unless zero-point motion or heat holds it. The response to a strain is given only at a minimum. That vibration's kinetic energy is 83% O and 11% Ti. Moving the atoms along the vibration at 71i cm⁻¹ would lower the space group to Cm or Pc, or further, depending on how its components are combined."]}, "run_times": {"this_property": ["r²SCAN+U finite-difference Γ-point phonons with their ground state (36 atoms, 60 k-points, spin-polarised): 61 min on 16 vCPUs (Intel Xeon).", "r²SCAN+U single point with Berry-phase polarisation, 55 runs (36 atoms, 160 k-points, spin-polarised): 45 s to 5.9 min each on 16 vCPUs, summing to 2.4 h.", "HSE06 single point (36 atoms, 24 k-points, spin-polarised): 9.7 min on 16 vCPUs (AMD EPYC).", "HSE06 DFPT permittivity and Born charges with their ground state (36 atoms, 24 k-points, further k-points of its own for the field's response, spin-polarised): 9.7 min on 32 vCPUs (AMD EPYC).", "Together these used 62 vCPU-hours."]}}